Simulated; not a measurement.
{"series": "In through sheets with one metal vacancy", "what_changes": "the sheet", "about": "These values are gathered from the members' own records, and the series may have further members that aren't given here. A pair of members is compared in the methods that have both. The methods disagree on it if two put it in opposite orders, each by more than any stated margin, and it's otherwise too close to tell if one is within that margin. Signs are counted likewise. A percentage is null where the mean size is within the margin. Agreement between methods doesn't show that they're right.", "quantities": [{"quantity": "the barrier for one neutral atom to pass through, from where it lands on the upper face (0 where it falls into the opening; a low one can hide a deep trap, as it leaves out the energy to get away), in eV", "methods_and_checks": ["Plane-wave PAW DFT in our DFT code, on a neutral, free-standing sheet. r²SCAN+rVV10 (in TaS₂ and NbS₂, rev-vdW-DF2) relaxed the minima and paths, which the learned potential PET-MAD-S 1.6 proposed, and the other functionals are single points at its structures. The barriers are unchecked, as we found no measured one for a metal's passage through a known opening. Against related measurements, mostly on supported sheets or bulk crystals, r²SCAN+rVV10 missed two of our marks. Taking a top under the free atom's energy plus 0.3 eV as passable, it gave 4 of 5 reported outcomes (3 of them inferred with DFT's help), but not the only one that was blocked, Au at bilayer silica. For K on graphene it gave a binding 46% (0.46 eV) stronger, and a height just over 7% lower, than those on graphite, against marks of 25% and 7%. It met our marks on 6 bond lengths in graphene's holes (1.2% off on average; 4 are EXAFS fits of N-doped carbon powders) and on adatoms' sites and magnetism (5 of 6 right, but not Co's site). The search can miss a lower path or minimum. A second one, with other random starts and twice the effort, moved 5 of 58 random cases' barriers by over 0.1 eV: one down by 0.4 eV (53%), and four up by 8 to 14%. Another learned potential led DFT to a barrier over 0.1 eV lower in 2 of 27 (by 4 to 5%), and to such a deeper minimum in 1 of 28 (by 7% of its binding). Cells about twice as large moved 10 barriers by 0.05 eV on average (1.5% of their mean, but 45% of the smallest), and their binding energies by up to 7%, though the cases that depend most on the k-mesh weren't among them. In 4 cases VASP, on the same structures, differed by up to 0.02 eV in the barrier (at most 8%) and up to 0.13 eV in the binding energy (29% of that one)."], "members": [{"member": "monolayer 1H-MoSe₂", "note": "From above the atom relaxes as far as it does from below, so no barrier was found on the way in. What holds it back is the depth of its minimum. Another drop stopped further out, at a height of 3.9 Å and 2.0 eV higher in r²SCAN+rVV10, and the hop in from there wasn't climbed. In r²SCAN+rVV10 the opening holds the atom 3.5 eV more tightly than the perfect sheet does, so getting away costs more than passing.", "r²SCAN+rVV10": 0.0}, {"member": "monolayer 1H-MoS₂", "note": "A trap lies on the path, out of which the atom has to climb about 1.8 eV in r²SCAN+rVV10, more than the barrier from above. A negative barrier means that those single points put the top's structure under the landing's, so that they show no barrier at that structure. In r²SCAN+rVV10 the opening holds the atom 3.6 eV more tightly than the perfect sheet does, so getting away costs more than passing.", "r²SCAN+rVV10": 0.01, "HSE06+rVV10": -0.01, "rev-vdW-DF2": 0.06, "RPBE": 0.11}, {"member": "monolayer 1H-MoTe₂", "note": "A trap lies on the path, out of which the atom has to climb about 1.9 eV in r²SCAN+rVV10, more than the barrier from above. In r²SCAN+rVV10 the cell's moment is 3 μB at the upper landing and 1 at the top, so the barrier assumes that the spin changes freely on the way. In r²SCAN+rVV10 the opening holds the atom 2.4 eV more tightly than the perfect sheet does, so getting away costs more than passing.", "r²SCAN+rVV10": 0.41, "HSE06+rVV10": 0.51, "rev-vdW-DF2": 0.37, "RPBE": 0.44}, {"member": "monolayer 1H-TaS₂", "note": "A trap lies on the path, out of which the atom has to climb about 1.7 eV in rev-vdW-DF2, more than the barrier from above. The highest hop stays outside the sheet, on one face, so the crossing itself is easier than the barrier.", "rev-vdW-DF2": 0.14, "RPBE": 0.11}, {"member": "monolayer 1H-WSe₂", "note": "A trap lies on the path, out of which the atom has to climb about 1.8 eV in r²SCAN+rVV10, more than the barrier from above. On the way from below the atom meets a trap, out of which it has to climb about 1.8 eV in r²SCAN+rVV10, more than the barrier from that side. In r²SCAN+rVV10 the opening holds the atom 3.4 eV more tightly than the perfect sheet does, so getting away costs more than passing.", "r²SCAN+rVV10": 0.19, "HSE06+rVV10": 0.08, "rev-vdW-DF2": 0.32, "RPBE": 0.46}, {"member": "monolayer 1T-PtSe₂", "note": "A trap lies on the path, out of which the atom has to climb about 2.3 eV in r²SCAN+rVV10, more than the barrier from above. On the way from below the atom meets a trap, out of which it has to climb about 1.7 eV in r²SCAN+rVV10, more than the barrier from that side. In r²SCAN+rVV10 the opening holds the atom 4.0 eV more tightly than the perfect sheet does, so getting away costs more than passing. The finer k-mesh moved r²SCAN+rVV10's barrier from 0.60 to 0.36 eV, so it probably depends on the cell's size too.", "r²SCAN+rVV10": 0.36, "HSE06+rVV10": 0.32, "rev-vdW-DF2": 0.72, "RPBE": 0.95}]}, {"quantity": "the atom's binding energy in the deepest minimum that was found at the opening with the sheet's atoms in their places, from the free atom (positive where it binds), in eV", "methods_and_checks": ["Plane-wave PAW DFT in our DFT code, on a neutral, free-standing sheet. r²SCAN+rVV10 (in TaS₂ and NbS₂, rev-vdW-DF2) relaxed the minima and paths, which the learned potential PET-MAD-S 1.6 proposed, and the other functionals are single points at its structures. The barriers are unchecked, as we found no measured one for a metal's passage through a known opening. Against related measurements, mostly on supported sheets or bulk crystals, r²SCAN+rVV10 missed two of our marks. Taking a top under the free atom's energy plus 0.3 eV as passable, it gave 4 of 5 reported outcomes (3 of them inferred with DFT's help), but not the only one that was blocked, Au at bilayer silica. For K on graphene it gave a binding 46% (0.46 eV) stronger, and a height just over 7% lower, than those on graphite, against marks of 25% and 7%. It met our marks on 6 bond lengths in graphene's holes (1.2% off on average; 4 are EXAFS fits of N-doped carbon powders) and on adatoms' sites and magnetism (5 of 6 right, but not Co's site). The search can miss a lower path or minimum. A second one, with other random starts and twice the effort, moved 5 of 58 random cases' barriers by over 0.1 eV: one down by 0.4 eV (53%), and four up by 8 to 14%. Another learned potential led DFT to a barrier over 0.1 eV lower in 2 of 27 (by 4 to 5%), and to such a deeper minimum in 1 of 28 (by 7% of its binding). Cells about twice as large moved 10 barriers by 0.05 eV on average (1.5% of their mean, but 45% of the smallest), and their binding energies by up to 7%, though the cases that depend most on the k-mesh weren't among them. In 4 cases VASP, on the same structures, differed by up to 0.02 eV in the barrier (at most 8%) and up to 0.13 eV in the binding energy (29% of that one)."], "members": [{"member": "monolayer 1H-MoSe₂", "r²SCAN+rVV10": 4.71, "HSE06+rVV10": 5.26, "rev-vdW-DF2": 3.89, "RPBE": 3.15}, {"member": "monolayer 1H-MoS₂", "r²SCAN+rVV10": 5.03, "HSE06+rVV10": 5.79, "rev-vdW-DF2": 4.09, "RPBE": 3.32}, {"member": "monolayer 1H-MoTe₂", "r²SCAN+rVV10": 3.63, "HSE06+rVV10": 4.03, "rev-vdW-DF2": 3.06, "RPBE": 2.41}, {"member": "monolayer 1H-TaS₂", "rev-vdW-DF2": 4.45, "r²SCAN+rVV10": 5.15, "RPBE": 3.8}, {"member": "monolayer 1H-WSe₂", "r²SCAN+rVV10": 4.36, "HSE06+rVV10": 4.97, "rev-vdW-DF2": 3.49, "RPBE": 2.74}, {"member": "monolayer 1T-PtSe₂", "note": "The finer k-mesh moved r²SCAN+rVV10's barrier from 0.60 to 0.36 eV, so it probably depends on the cell's size too.", "r²SCAN+rVV10": 5.73, "HSE06+rVV10": 5.88, "rev-vdW-DF2": 4.8, "RPBE": 4.08}], "agreement": {"margin": 0.1, "all methods": {"on_each_member's_sign": {"agree": 6, "disagree": 0}, "on_each_pair's_order": {"agree": 14, "disagree": 0, "too_close_to_tell": 1}}, "rev-vdW-DF2 against r²SCAN+rVV10": {"on_each_member's_sign": {"agree": 6, "disagree": 0}, "on_each_pair's_order": {"agree": 15, "disagree": 0}, "mean_difference": -0.805, "mean_absolute_difference_as_percent_of_the_mean_size": 16.9, "mean_absolute_difference_in_changes_between_members_as_percent_of_their_mean_size": 19.6}, "RPBE against r²SCAN+rVV10": {"on_each_member's_sign": {"agree": 6, "disagree": 0}, "on_each_pair's_order": {"agree": 15, "disagree": 0}, "mean_difference": -1.52, "mean_absolute_difference_as_percent_of_the_mean_size": 31.8, "mean_absolute_difference_in_changes_between_members_as_percent_of_their_mean_size": 25.9}, "HSE06+rVV10 against r²SCAN+rVV10": {"on_each_member's_sign": {"agree": 5, "disagree": 0}, "on_each_pair's_order": {"agree": 9, "disagree": 0, "too_close_to_tell": 1}, "mean_difference": 0.494, "mean_absolute_difference_as_percent_of_the_mean_size": 10.5, "mean_absolute_difference_in_changes_between_members_as_percent_of_their_mean_size": 29.4}}}]}